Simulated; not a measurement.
{"formula": "C15H18N2O5", "space_group": "P-1", "property": "spin–orbit splittings at the band edges", "method": {"name": "r²SCAN with spin–orbit coupling", "program": "dft", "known_error": "In our tests on 11 semiconductors with no atom heavier than tellurium, r²SCAN's split-off energies were typically 5% under the measured ones (in Carrier and Wei, arXiv:cond-mat/0403409), while its gaps are usually too narrow, and its spin splittings have had only one test against measurement (Sakano et al., arXiv:1205.3005)."}, "notes": ["The bands, and so the gap, were made self-consistent with spin–orbit coupling, with no atom moved.", "The crystal has an inversion, which with time reversal keeps every level twofold, so no band's spins are split.", "Coordinates of k are in the reciprocal axes of the conventional cell.", "The remaining notes are on the crystal's structure and ground state.", "In a crystal of molecules, the gap in r²SCAN+rVV10 was typically 35 to 45% narrower than by G₀W₀ in our tests."], "values": {"r²SCAN_gap_without_the_coupling_eV": 2.73, "r²SCAN_gap_with_the_coupling_eV": 2.73, "valence_top_at": "near k = (0.04, −0.37, 0.21)", "conduction_bottom_at": "zone-boundary point k = (0.5, 0, −0.5)", "valence_spin_splitting_meV": 0, "valence_spin_splitting_coefficient_α_eV_Å": 0, "conduction_spin_splitting_meV": 0, "conduction_spin_splitting_coefficient_α_eV_Å": 0}, "structure": {"cell": {"a": 6.66, "b": 10.623, "c": 11.306, "alpha": 115.27, "beta": 101.11, "gamma": 97.89}, "sites": [["C", "2i", 0.1649, 0.2902, 0.0193], ["C", "2i", 0.2049, 0.0716, 0.2501], ["C", "2i", 0.1975, 0.6778, 0.5864], ["C", "2i", 0.2094, -0.0008, 0.3269], ["C", "2i", 0.2267, 0.8118, 0.5907], ["C", "2i", 0.2319, 0.6768, 0.7109], ["C", "2i", 0.2407, 0.3021, 0.2362], ["C", "2i", 0.2538, 0.2214, 0.3144], ["C", "2i", 0.2621, 0.0746, 0.4694], ["C", "2i", 0.2612, 0.9971, 0.5489], ["C", "2i", 0.2879, 0.9419, 0.7134], ["C", "2i", 0.2905, 0.8053, 0.8342], ["C", "2i", 0.3108, 0.2975, 0.4567], ["C", "2i", 0.3146, 0.2252, 0.5334], ["C", "2i", 0.3189, 0.9389, 0.8378], ["H", "2i", 0.039, 0.4099, 0.812], ["H", "2i", 0.0203, 0.328, 0.0194], ["H", "2i", 0.1568, 0.2107, 0.917], ["H", "2i", 0.168, 0.5531, 0.2448], ["H", "2i", 0.1545, 0.5796, 0.4908], ["H", "2i", 0.1613, 0.0122, 0.1399], ["H", "2i", 0.1712, 0.7782, 0.3876], ["H", "2i", 0.1699, 0.8829, 0.2749], ["H", "2i", 0.216, 0.5758, 0.7145], ["H", "2i", 0.3007, 0.3807, 0.058], ["H", "2i", 0.3147, 0.7989, 0.9291], ["H", "2i", 0.3104, 0.6742, 0.1596], ["H", "2i", 0.3525, 0.4138, 0.5065], ["H", "2i", 0.3566, 0.2854, 0.6434], ["H", "2i", 0.3474, 0.5631, 0.9535], ["H", "2i", 0.3629, 0.0369, 0.9337], ["H", "2i", 0.3949, 0.4163, 0.867], ["H", "2i", 0.4743, 0.2131, 0.8054], ["O", "2i", 0.1167, 0.6275, 0.2273], ["O", "2i", 0.1857, 0.218, 0.1015], ["O", "2i", 0.2744, 0.4332, 0.2886], ["O", "2i", 0.297, 0.477, 0.8647], ["O", "2i", 0.4285, 0.6919, 0.1239], ["N", "2i", 0.2101, 0.851, 0.4894], ["N", "2i", 0.3083, 0.0556, 0.6843]], "relaxed_in": "r²SCAN+rVV10", "starting_structure": "a measured one from the Crystallography Open Database"}, "ground_state": {"method": "r²SCAN+rVV10", "program": "dft", "energy_above_hull_meV_per_atom": 139, "magnetic_order": "none"}, "notes_on_the_results": {"notes": ["Without the coupling, neither edge is a threefold level that lies clear of the other bands, so no split-off energy is given.", "The remaining notes are on the crystal's structure and ground state.", "Its volume ends 6% smaller than in the measured structure from which it began. The calculation leaves out thermal and zero-point expansion."]}, "run_times": {"this_property": ["r²SCAN single point, 2 runs (80 atoms): 10 s (16 k-points) and 25 s (80 k-points) on 16 vCPUs (AMD EPYC).", "r²SCAN single point with band energies, 2 runs (80 atoms, 16 k-points): 13 s (bands at 53 k-points) and 23 s (bands at 47 k-points) on 16 vCPUs (AMD EPYC).", "r²SCAN+SOC single point with band energies (80 atoms, 16 k-points, with a search for the band edges over many further k-points): 37 s on 16 vCPUs (AMD EPYC).", "Together these used 29 vCPU-minutes."]}}